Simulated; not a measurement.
{"formula": "Mn2Ni3Ir3", "space_group": "Pmmm", "property": "relaxed structure and formation energy", "method": {"name": "r²SCAN", "program": "dft", "known_error": "On magnetic metals in our tests, it missed measured formation enthalpies by 0.08 eV per atom and volumes by 2% on average. Its competing phases and elements may have used any of our builds. Put on one zero, their energies agreed within 0.13 meV per atom in nine of ten, but about one magnetic run in fifty ended in another state."}, "notes": ["A learned potential took the relaxation's first steps, and DFT finished it. No distortion of lower symmetry was looked for, except any that an order of spins or orbitals brings, so the crystal may be unstable against one.", "The values with spin–orbit coupling rest on a further run, with no atom moved and the spins started along c. All the others leave it out.", "The hull is built from a list of measured and predicted phases of these elements, in the same method. Most of those were relaxed by a learned potential and then loosely by DFT, which in a few left the potential's cell as it was.", "In our tests the cohesive energies of 22 transition metals missed by 0.4 eV per atom on average, and a compound carries its elements' errors in proportion.", "The states at the Fermi level are averaged over about 0.1 eV.", "A label such as Ni1 counts that element's sites, in the structure's order.", "The formation energy is relative to antiferromagnetic δ-Mn (lower in r²SCAN than its usual form), ferromagnetic fcc Ni and fcc Ir.", "Our list of phases has no other structure of this formula, so none was compared.", "r²SCAN can give a metal moments that are too large, or that the real one lacks, and can choose the wrong order."], "caution": "Some of these results are doubtful; see the notes after them.", "values": {"formation_energy_eV_per_atom": -0.176, "energy_above_hull_meV_per_atom": 65, "cohesive_energy_eV_per_atom": 5.4, "band_gap_eV": 0.0, "states_at_fermi_level_per_eV_per_atom": 0.86, "unenhanced_sommerfeld_coefficient_mJ_per_K2_per_mol_of_atoms": 2.03, "density_g_per_cm3": 14.26, "volume_Å3_per_atom": 12.56, "magnetic_order": "ferromagnetic", "kind_of_order_is_decided_in_this_method": false, "net_moment_μB_per_formula_unit": 7.75, "formation_energy_with_spin_orbit_eV_per_atom": -0.184, "band_gap_with_spin_orbit_eV": 0.0, "states_at_fermi_level_with_spin_orbit_per_eV_per_atom": 0.86, "dimensions_of_bonding": 3, "is_polar": false, "nearest_neighbours_Å": {"Mn–Ir": 2.57, "Mn–Ni": 2.57, "Ni–Ir": 2.57, "Ni–Ni": 2.57}, "neighbours": {"Mn": "6 Ni (2 at 2.57 and 4 at 2.64 Å) and 6 Ir (2 at 2.57, 2 at 2.61 and 2 at 2.62 Å) [cuboctahedron]", "Ni1": "4 Ni at 2.57 Å, 4 Mn at 2.57 Å and 4 Ir at 2.64 Å [cuboctahedron]", "Ni2": "6 Ir (2 at 2.57 and 4 at 2.62 Å), 2 Ni at 2.57 Å and 4 Mn at 2.64 Å [cuboctahedron]", "Ir1": "4 Mn at 2.61 Å, 4 Ni at 2.62 Å and 4 Ir at 2.64 Å [cuboctahedron]", "Ir2": "8 Ni (4 at 2.57 and 4 at 2.64 Å) and 4 Mn at 2.57 Å [cuboctahedron]", "Ir3": "4 Mn at 2.62 Å, 4 Ni at 2.62 Å and 4 Ir at 2.64 Å [cuboctahedron]"}, "shortest_distances_of_other_pairs_Å": {"Mn–Mn": 3.54}, "lowest_mixture_of_other_formulas": [{"formula": "MnIr", "space_group": "P4/mmm", "share_of_atoms": 0.5, "formation_energy_eV_per_atom": -0.471, "structure_is_by_analogy": true}, {"formula": "NiIr", "space_group": "I4_1/amd", "share_of_atoms": 0.25, "formation_energy_eV_per_atom": -0.021, "structure_is_from": "Alexandria"}, {"formula": "Ni", "share_of_atoms": 0.25}], "energy_above_that_mixture_meV_per_atom": 65}, "structure": {"cell": {"a": 3.734, "b": 3.74, "c": 7.195}, "sites": [["Mn", "2q", 0, 0, 0.2459], ["Ni", "1b", 0.5, 0, 0], ["Ni", "2t", 0.5, 0.5, 0.2455], ["Ir", "1d", 0.5, 0, 0.5], ["Ir", "1e", 0, 0.5, 0], ["Ir", "1g", 0, 0.5, 0.5]], "relaxed_in": "r²SCAN", "before_relaxation": {"source": "a calculated one from the Alexandria database", "space_group": "Pmmm", "cell": {"a": 3.753, "b": 3.756, "c": 7.228}, "sites": [["Mn", "2q", 0, 0, 0.2458], ["Ni", "1b", 0.5, 0, 0], ["Ni", "2t", 0.5, 0.5, 0.2469], ["Ir", "1d", 0.5, 0, 0.5], ["Ir", "1e", 0, 0.5, 0], ["Ir", "1g", 0, 0.5, 0.5]]}}, "notes_on_the_results": {"notes": ["The magnetic order is undecided, since the lowest states are too close to rank with confidence."]}, "run_times": {"relaxation_and_ground_state": ["The learned potential PET-OMat, first guess at the structure, which DFT may not use (8 atoms): 7 s on 4 vCPUs (Intel Xeon).", "r²SCAN single point, 7 runs (8 atoms, spin-polarised): from 13 s (100 k-points) to 30 s (448 k-points, light settings) on 4 vCPUs (AMD EPYC), summing to 2.5 min.", "r²SCAN single point, 20 runs (spin-polarised): from 10 s (16 atoms, 224 k-points, light settings) to 56 s (32 atoms, 224 k-points) on 16 vCPUs (AMD EPYC), summing to 6.8 min.", "r²SCAN relaxation, 9 runs (spin-polarised): from 12 s (8 atoms, 392 k-points, 5 steps) to 70 s (16 atoms, 450 k-points, 6 steps) on 16 vCPUs (AMD EPYC), summing to 5.6 min.", "r²SCAN single point with band energies (8 atoms, 896 k-points, bands at 373 k-points, spin-polarised): 26 s on 16 vCPUs (AMD EPYC).", "r²SCAN single point with density of states (8 atoms, 216 k-points, 1,728-point k-mesh for the density of states, spin-polarised): 16 s on 16 vCPUs (AMD EPYC).", "r²SCAN+SOC single point with density of states (8 atoms, 216 k-points, 1,728-point k-mesh for the density of states): 42 s on 16 vCPUs (AMD EPYC).", "Together these used 3.9 vCPU-hours."]}}